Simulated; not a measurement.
{"formula": "C7H6CuMo2N4O7", "space_group": "P-1", "property": "magnetic ordering temperature, exchange couplings and magnons", "method": {"name": "r²SCAN+rVV10 fit to collinear orders' energies, with a classical Monte Carlo", "program": "The DFT code and UppASD 6.0.2", "known_error": "Our tests had too few crystals with such spins to give its error."}, "notes": ["The couplings are from the energies of collinear orders, with the relaxed crystal held. 13 runs were made, in cells of up to 108 atoms. The k-meshes have 12 to 24 points.", "This fit gave KCuF₃ five times its measured temperature, so with spins on Cu its temperatures may be far too high.", "The Curie–Weiss temperature is much rougher than an ordering temperature, and can have the wrong sign where couplings compete.", "A coupling's neighbours are the number of such pairs that an atom of its first site has, on average.", "With the same couplings, quantum spins S would have mean-field and Curie–Weiss temperatures (S + 1)/S times as large as these classical ones.", "The remaining notes are on the crystal's structure and ground state.", "r²SCAN binds monovalent Cu in oxides too weakly against divalent Cu and the metal, by about 0.1 eV for each Cu atom in our test against measurement. So it makes Cu₂O unstable against CuO and Cu, though the real one is stable.", "Without a U, the gap in r²SCAN+rVV10 of a compound with moments on an open d shell can be several times too narrow.", "r²SCAN+rVV10 can choose the wrong magnetic order, or give one to a crystal that really has none."], "values": {"neel_temperature_K": null, "mean_field_temperature_K": null, "curie_weiss_temperature_K": -89, "model_keeps_the_order": true, "magnon_bandwidth_meV": null, "mean_spins_with_what_they_induce_μB": {"Cu": 1.0}, "chief_couplings": [{"pair": "Cu–Cu", "distance_Å": 3.58, "neighbours": 1, "spins": "opposed", "J_meV": -0.16}, {"pair": "Cu–Cu", "distance_Å": 3.9, "neighbours": 1, "spins": "opposed", "J_meV": -23.0}, {"pair": "Cu–Cu", "distance_Å": 5.09, "neighbours": 2, "spins": "parallel", "J_meV": 0.05}]}, "structure": {"cell": {"a": 5.088, "b": 9.415, "c": 12.194, "alpha": 110.54, "beta": 94.09, "gamma": 90.74}, "sites": [["Cu", "2i", 0.2483, 0.0719, 0.1193], ["Mo", "2i", 0.1728, 0.0662, 0.7229], ["Mo", "2i", 0.3713, 0.1177, 0.4395], ["C", "2i", 0.0361, 0.6557, 0.7192], ["C", "2i", 0.0667, 0.5007, 0.6646], ["C", "2i", 0.1963, 0.7355, 0.0229], ["C", "2i", 0.2744, 0.5477, 0.2335], ["C", "2i", 0.306, 0.3926, 0.182], ["C", "2i", 0.3114, 0.6096, 0.9486], ["C", "2i", 0.4958, 0.3281, 0.0991], ["O", "2i", 0.0436, 0.1605, 0.4126], ["O", "2i", 0.0543, -0.0029, 0.8297], ["O", "2i", 0.1227, 0.8777, 0.3373], ["O", "2i", 0.3148, 0.2409, 0.8062], ["O", "2i", 0.3398, 0.0447, 0.5685], ["O", "2i", 0.4883, 0.9265, 0.7078], ["O", "2i", 0.485, 0.7069, 0.4841], ["N", "2i", 0.0913, 0.5949, 0.3092], ["N", "2i", 0.1516, 0.2926, 0.2077], ["N", "2i", 0.3136, 0.8637, 0.0194], ["N", "2i", 0.4991, 0.175, 0.055], ["H", "2i", 0.0354, 0.7421, 0.077], ["H", "2i", 0.0832, 0.716, 0.3442], ["H", "2i", 0.1642, 0.738, 0.7037], ["H", "2i", 0.2137, 0.4527, 0.603], ["H", "2i", 0.2662, 0.4907, 0.9303], ["H", "2i", 0.3942, 0.6338, 0.2174]], "relaxed_in": "r²SCAN+rVV10", "starting_structure": "a measured one from the Crystallography Open Database"}, "ground_state": {"method": "r²SCAN+rVV10", "program": "dft", "energy_above_hull_meV_per_atom": 199, "magnetic_order": "antiferromagnetic"}, "notes_on_the_results": {"notes": ["They are fitted to E = −Σ J e·e over pairs of unit vectors, so a positive J favours parallel spins. There are 5 couplings, out to 10.0 Å, which take in those of longer bonds. Of the couplings, 2 are too small to tell from none, and taken as none. The fit misses the energies by 0.01 meV per spin, where those energies span 23 meV per spin.", "All of one atom's couplings add up to: Cu +23.2 meV. In such a sum each counts as positive where it favours this order. In the model, parallel spins lie 23 meV per spin above this order, with the structure held.", "In the model this order is stable against every small turn, so no spiral, canting or other order lies lower.", "In a classical Monte Carlo (UppASD) it is disordered even at a twenty-fifth of the 90 K of mean field, so no ordering temperature or magnons are given. Its couplings of over a twentieth of the strongest join the spins only into small groups.", "The remaining notes are on the crystal's structure and ground state.", "Its volume ends 7% smaller than in the measured structure from which it began. The calculation leaves out thermal and zero-point expansion."]}, "run_times": {"this_property": ["r²SCAN+rVV10 single point, 13 runs (spin-polarised): from 17 s (54 atoms, 24 k-points) to 41 s (108 atoms, 12 k-points) on 16 vCPUs, summing to 7.3 min.", "UppASD, classical Heisenberg Monte Carlo temperature scan with the model's ground state and spin waves (2 spins and 4 couplings per cell, supercells of some thousands of spins): 7 s on 16 vCPUs (AMD EPYC).", "Together these used 2.0 vCPU-hours."]}}